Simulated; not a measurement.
{"formula": "GdRu2", "space_group": "P6_3/mmc", "property": "magnetic order and moments", "units": {"net spin moment": "μB per formula unit", "spin moment of Gd": "μB", "spin moment of Ru": "μB"}, "notes": ["An atom's calculated moment is the spin within a sphere whose radius is about 0.4 of its shortest bond. That isn't what is measured: in an ionic crystal it leaves out part of the ion's spin, a tenth in one test. So no difference from a measured moment is worked out.", "A ground state's magnetic order is among collinear orders.", "A ground state's net spin moment is of the spins alone.", "A ground state's spin moment of Gd is of the spin within an atomic sphere.", "A ground state's spin moment of Ru is of the spin within an atomic sphere.", "A hybrid's magnetic order is among a few collinear orders from r²SCAN's search.", "The starting structure is a calculated one from the Open Quantum Materials Database, with 12 atoms in the primitive cell.", "Each ground state has the lowest of a few collinear magnetic orders, which needn't be the real crystal's.", "A method without structure_from relaxed the crystal itself. Its time sums all of its runs on this crystal, with any search of magnetic orders. A method with structure_from starts from that ground state, whose runs its time leaves out, and so does one with relaxed_again_from, which then relaxes the crystal by its own method. Runs on elements and free atoms, which many crystals share, are mostly left out too. Machines differ, so like runs' times can differ severalfold. K-points are counted before symmetry."], "calculated": {"the local density approximation": [{"method": "LDA", "program": "our DFT code", "values": {"magnetic order": "ferromagnetic", "net spin moment": 6.87, "spin moment of Gd": 6.95, "spin moment of Ru": 0.1}, "vCPU_hours": 1.2, "longest_run": "Our DFT code, LDA single point (12 atoms, 600 k-points, spin-polarised): 2.5 min on 4 vCPUs (Intel Xeon)"}], "GGAs": [{"method": "AM05", "program": "VASP 6.6.1", "values": {"magnetic order": "ferromagnetic", "net spin moment": 6.84, "spin moment of Gd": 6.96, "spin moment of Ru": 0.12}}, {"method": "BLYP", "program": "our DFT code", "qualified_as": {"magnetic order": "undecided"}, "values": {"magnetic order": "ferromagnetic", "net spin moment": 6.79, "spin moment of Gd": 6.97, "spin moment of Ru": 0.14}, "vCPU_hours": 1.1, "longest_run": "Our DFT code, BLYP single point (12 atoms, 486 k-points, spin-polarised): 2.9 min on 4 vCPUs (Intel Xeon)"}, {"method": "PBE", "program": "VASP 6.6.1", "values": {"magnetic order": "ferromagnetic", "net spin moment": 6.79, "spin moment of Gd": 6.99, "spin moment of Ru": 0.17}}, {"method": "PBE", "program": "our DFT code", "values": {"magnetic order": "ferromagnetic", "net spin moment": 6.79, "spin moment of Gd": 6.99, "spin moment of Ru": 0.17}, "vCPU_hours": 1.0, "longest_run": "Our DFT code, PBE single point (12 atoms, 600 k-points, spin-polarised): 85 s on 4 vCPUs (Intel Xeon)"}, {"method": "PBEsol", "program": "our DFT code", "values": {"magnetic order": "ferromagnetic", "net spin moment": 6.83, "spin moment of Gd": 6.97, "spin moment of Ru": 0.14}, "vCPU_hours": 1.4, "longest_run": "Our DFT code, PBEsol single point (24 atoms, 96 k-points, spin-polarised, light settings): 69 s on 16 vCPUs (AMD EPYC)"}, {"method": "PBEsol", "program": "VASP 6.6.1", "values": {"magnetic order": "ferromagnetic", "net spin moment": 6.83, "spin moment of Gd": 6.97, "spin moment of Ru": 0.14}}, {"method": "revPBE", "program": "our DFT code", "values": {"magnetic order": "ferromagnetic", "net spin moment": 6.77, "spin moment of Gd": 7.0, "spin moment of Ru": 0.19}, "vCPU_hours": 1.1, "longest_run": "Our DFT code, revPBE single point (12 atoms, 600 k-points, spin-polarised): 68 s on 4 vCPUs (AMD EPYC)"}, {"method": "RPBE", "program": "our DFT code", "values": {"magnetic order": "ferromagnetic", "net spin moment": 6.76, "spin moment of Gd": 7.0, "spin moment of Ru": 0.2}, "vCPU_hours": 1.3, "longest_run": "Our DFT code, RPBE single point (12 atoms, 600 k-points, spin-polarised): 69 s on 4 vCPUs (AMD EPYC)"}], "GGAs with dispersion forces": [{"method": "BEEF-vdW", "program": "VASP 6.6.1", "values": {"magnetic order": "ferromagnetic", "net spin moment": 6.75, "spin moment of Gd": 7.0, "spin moment of Ru": 0.2}}, {"method": "optB86b-vdW", "program": "VASP 6.6.1", "values": {"magnetic order": "ferromagnetic", "net spin moment": 6.83, "spin moment of Gd": 6.97, "spin moment of Ru": 0.14}}, {"method": "optB88-vdW", "program": "VASP 6.6.1", "values": {"magnetic order": "ferromagnetic", "net spin moment": 6.83, "spin moment of Gd": 6.97, "spin moment of Ru": 0.14}}, {"method": "PBE+D3", "program": "our DFT code", "values": {"magnetic order": "ferromagnetic", "net spin moment": 6.81, "spin moment of Gd": 6.98, "spin moment of Ru": 0.16}, "vCPU_hours": 1.4, "longest_run": "Our DFT code, PBE+D3 relaxation (12 atoms, 600 k-points, spin-polarised, 5 steps): 79 s on 16 vCPUs (AMD EPYC)"}, {"method": "rev-vdW-DF2", "program": "VASP 6.6.1", "values": {"magnetic order": "ferromagnetic", "net spin moment": 6.83, "spin moment of Gd": 6.97, "spin moment of Ru": 0.13}}, {"method": "revPBE+D3", "program": "our DFT code", "values": {"magnetic order": "ferromagnetic", "net spin moment": 6.81, "spin moment of Gd": 6.98, "spin moment of Ru": 0.15}, "vCPU_hours": 1.4, "longest_run": "Our DFT code, revPBE+D3 single point (12 atoms, 600 k-points, spin-polarised): 3.0 min on 4 vCPUs (Intel Xeon)"}, {"method": "rVV10", "program": "VASP 6.6.1", "values": {"magnetic order": "ferromagnetic", "net spin moment": 6.76, "spin moment of Gd": 7.0, "spin moment of Ru": 0.2}}, {"method": "vdW-DF-cx", "program": "VASP 6.6.1", "values": {"magnetic order": "ferromagnetic", "net spin moment": 6.84, "spin moment of Gd": 6.97, "spin moment of Ru": 0.13}}, {"method": "vdW-DF2", "program": "VASP 6.6.1", "values": {"magnetic order": "ferromagnetic", "net spin moment": 6.76, "spin moment of Gd": 6.99, "spin moment of Ru": 0.18}}, {"method": "vdW-DF3-opt2", "program": "VASP 6.6.1", "values": {"magnetic order": "ferromagnetic", "net spin moment": 6.84, "spin moment of Gd": 6.97, "spin moment of Ru": 0.13}}], "meta-GGAs": [{"method": "LAK", "program": "VASP 6.6.1", "qualified_as": {"magnetic order": "its energy against the other sort of order wasn't established"}, "values": {"magnetic order": "ferrimagnetic", "net spin moment": 5.51, "spin moment of Gd": 7.33, "spin moment of Ru": 1.27}}, {"method": "r²SCAN", "program": "our DFT code", "qualified_as": {"magnetic order": "its energy against the other sort of order wasn't established"}, "values": {"magnetic order": "ferrimagnetic", "net spin moment": 6.24, "spin moment of Gd": 7.18, "spin moment of Ru": 0.66}, "vCPU_hours": 8.1, "longest_run": "Our DFT code, r²SCAN single point (12 atoms, 196 k-points, spin-polarised, light settings): 3.8 min on 4 vCPUs (AMD EPYC)"}, {"method": "r²SCAN", "program": "VASP 6.6.1", "qualified_as": {"magnetic order": "its energy against the other sort of order wasn't established"}, "values": {"magnetic order": "ferrimagnetic", "net spin moment": 6.24, "spin moment of Gd": 7.17, "spin moment of Ru": 0.67}}, {"method": "r²SCAN", "program": "ABINIT 10.8.3", "qualified_as": {"magnetic order": "its energy against the other sort of order wasn't established"}, "values": {"magnetic order": "ferrimagnetic", "net spin moment": 6.21, "spin moment of Gd": 7.19, "spin moment of Ru": 0.7}}, {"method": "r²SCAN+D3", "program": "our DFT code", "qualified_as": {"magnetic order": "its energy against the other sort of order wasn't established"}, "values": {"magnetic order": "ferrimagnetic", "net spin moment": 6.35, "spin moment of Gd": 7.16, "spin moment of Ru": 0.59}, "vCPU_hours": 6.9, "longest_run": "Our DFT code, r²SCAN+D3 single point (12 atoms, 196 k-points, spin-polarised, light settings): 4.8 min on 4 vCPUs (Intel Xeon)"}, {"method": "r²SCAN+D4", "program": "our DFT code", "qualified_as": {"magnetic order": "its energy against the other sort of order wasn't established"}, "values": {"magnetic order": "ferrimagnetic", "net spin moment": 6.28, "spin moment of Gd": 7.17, "spin moment of Ru": 0.63}, "vCPU_hours": 6.7, "longest_run": "Our DFT code, r²SCAN+D4 single point (12 atoms, 196 k-points, spin-polarised, light settings): 3.1 min on 4 vCPUs (Intel Xeon)"}, {"method": "r²SCAN+rVV10", "program": "our DFT code", "qualified_as": {"magnetic order": "its energy against the other sort of order wasn't established"}, "values": {"magnetic order": "ferrimagnetic", "net spin moment": 6.32, "spin moment of Gd": 7.17, "spin moment of Ru": 0.61}, "vCPU_hours": 6.9, "longest_run": "Our DFT code, r²SCAN+rVV10 single point (12 atoms, 196 k-points, spin-polarised, light settings): 2.7 min on 4 vCPUs (Intel Xeon)"}], "hybrid functionals": [{"method": "B3LYP", "program": "our DFT code", "qualified_as": {"magnetic order": "its energy against the other sort of order wasn't established"}, "values": {"magnetic order": "ferrimagnetic", "net spin moment": 5.97, "spin moment of Gd": 7.19, "spin moment of Ru": 0.78}, "vCPU_hours": 15, "longest_run": "Our DFT code, B3LYP relaxation (12 atoms, 75 k-points, spin-polarised, 7 steps): 11 min on 16 vCPUs (AMD EPYC)"}, {"method": "HSE06", "program": "our DFT code", "qualified_as": {"magnetic order": "its energy against the other sort of order wasn't established"}, "values": {"magnetic order": "ferrimagnetic", "net spin moment": 5.96, "spin moment of Gd": 7.23, "spin moment of Ru": 0.88}, "vCPU_hours": 17, "longest_run": "Our DFT code, HSE06 relaxation (12 atoms, 75 k-points, spin-polarised, 5 steps): 24 min on 16 vCPUs (Intel Xeon)"}, {"method": "HSE06+D3", "program": "our DFT code", "qualified_as": {"magnetic order": "its energy against the other sort of order wasn't established"}, "values": {"magnetic order": "ferrimagnetic", "net spin moment": 6.21, "spin moment of Gd": 7.19, "spin moment of Ru": 0.73}, "vCPU_hours": 13, "longest_run": "Our DFT code, HSE06+D3 relaxation (12 atoms, 75 k-points, spin-polarised, 6 steps): 17 min on 16 vCPUs (Intel Xeon)"}, {"method": "HSEsol", "program": "our DFT code", "qualified_as": {"magnetic order": "its energy against the other sort of order wasn't established"}, "values": {"magnetic order": "ferrimagnetic", "net spin moment": 6.16, "spin moment of Gd": 7.18, "spin moment of Ru": 0.73}, "vCPU_hours": 11, "longest_run": "Our DFT code, HSEsol relaxation (12 atoms, 75 k-points, spin-polarised, 6 steps): 8.9 min on 16 vCPUs (AMD EPYC)"}, {"method": "PBE0", "program": "our DFT code", "qualified_as": {"magnetic order": "its energy against the other sort of order wasn't established"}, "values": {"magnetic order": "ferrimagnetic", "net spin moment": 5.71, "spin moment of Gd": 7.26, "spin moment of Ru": 1.06}, "vCPU_hours": 15, "longest_run": "Our DFT code, PBE0 relaxation (12 atoms, 75 k-points, spin-polarised, 6 steps): 14 min on 16 vCPUs (Intel Xeon)"}, {"method": "r²SCAN0", "program": "our DFT code", "qualified_as": {"magnetic order": "its energy against the other sort of order wasn't established"}, "values": {"magnetic order": "ferrimagnetic", "net spin moment": 5.59, "spin moment of Gd": 7.36, "spin moment of Ru": 1.27}, "vCPU_hours": 16, "longest_run": "Our DFT code, r²SCAN0 relaxation (12 atoms, 75 k-points, spin-polarised, 6 steps): 12 min on 16 vCPUs (AMD EPYC)"}, {"method": "r²SCANh", "program": "our DFT code", "qualified_as": {"magnetic order": "its energy against the other sort of order wasn't established"}, "values": {"magnetic order": "ferrimagnetic", "net spin moment": 5.98, "spin moment of Gd": 7.28, "spin moment of Ru": 0.89}, "vCPU_hours": 11, "longest_run": "Our DFT code, r²SCANh relaxation (12 atoms, 75 k-points, spin-polarised, 4 steps): 6.6 min on 16 vCPUs (AMD EPYC)"}]}, "without_a_value": [{"methods": ["SCAN in VASP"], "why": "Our set-up doesn't run it."}, {"methods": ["revTPSS in VASP"], "why": "Our set-up doesn't run it."}, {"methods": ["MS2 in VASP"], "why": "Our set-up doesn't run it."}, {"methods": ["r²SCAN-L in VASP"], "why": "Our set-up doesn't run it."}, {"methods": ["OFR2 in VASP"], "why": "Our set-up doesn't run it."}]}